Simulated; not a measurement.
{"step": "N• + H₂ → N–H + H", "site": "a dangling bond on N, backed by three Ga", "place": "0.9 Å into the GaN from interface 2, the N face, (000-1), of GaN under Si₃N₄", "stack": "Si₃N₄ on the polar faces of GaN", "series": ["the step X• + H₂ → X–H + H (X is the site's own atom), at the dangling bonds in a stack of Si₃N₄ on the polar faces of GaN", "X• + H₂ → X–H + H (X is the site's own atom), at the dangling bond that H163 leaves in a stack of Si₃N₄ on the polar faces of Al₀.₂₅Ga₀.₇₅N, and in stacks of the same bonding, by the channel's share of Al"], "model": "The clean cell has 292 atoms and is 11.5 × 11.5 Å in the plane. It repeats 12 Å of GaN and 11 Å of amorphous Si₃N₄, with no vacuum. In the plane the GaN has r²SCAN's lattice constant (a = 3.184 Å). The film is one small network of about 3.0 g/cm³, which stands in for the glass. 10% of its atoms are H, which its band edges and permittivity leave out. Interface 1 has 13 Ga–N bonds to the film. Interface 2 has seven N–Si bonds to the film, with three threefold N atoms left unbonded to it. Both faces' bonding was chosen by counting electrons, to fill every bond and to offset the crystal's polarisation. In r²SCAN the highest filled level, which lies mostly on N in the film, is 0.4 eV over the channel's valence edge. The cell has one twofold N atom, five fourfold N atoms and one fivefold Si atom. The cell is one of 48 networks that were annealed by switching bonds under a model of springs, with 21 H atoms on chosen sorts of site. The learned potential PET-MAD relaxed the lowest, and r²SCAN chose among eight for a low energy, a clean gap, a small field in the channel and a usual density. The cell was aged until 47 anneals and pushes with PET-MAD proposed nothing that r²SCAN put 0.01 eV lower. r²SCAN then relaxed its atoms and its period. A real interface has many local structures, and this is only one.", "method": "Plane-wave PAW DFT in our DFT code, with waves that fade out about a cutoff of 510 eV and end at 561, the one k-point (¼, ¼, ¼) and 0.01 eV of Gaussian smearing. A model of springs sketched routes for this step, with its possible partners and the sides from which they meet. PET-MAD and another learned potential followed those, and proposed 3 routes. The meta-GGA r²SCAN took a single point at each one's top, and relaxed the ends of the lowest 2, with all atoms free in a fixed lattice. It ran a climbing-image nudged elastic band of five inner images on 1 of them. The screened hybrid HSE06 then relaxed that route's ends and band again. The values in the double range-separated hybrid HISS and the long-range corrected hybrid LC-ωPBE are single points on HSE06's structures. The values in r²SCAN+rVV10 and the GGA RPBE are single points on r²SCAN's structures. The periodic images of each stage's fitted dipole are removed by this study's own model of layered dielectrics. Every functional's start, top and end were solved with a search for lower electronic states. This is one step at one site of one model, and another mechanism can be lower. The energies have no vibrations, tunnelling or temperature.", "known_errors": "Against 10 measured activation energies of H₂'s reaction with dangling bonds and of the H's loss, with zero-point terms, HSE06 was 0.35 eV off on average (16% of their size). That missed our marks, but beat predicting no change between like cases. The others' mean misses were: HISS 0.36 eV (17%), r²SCAN 0.39 eV (18%). At the Si and Ge of a channel, its barriers counted from H₂ in the gas were on average 0.33 eV too low (21%), and its energies to free an H atom 0.48 eV too high (18%). Some of the measured barriers count from H₂ dissolved in the oxide, which could move that first error by 0.1 eV (6%) either way. Those are all in Si, SiGe, SiC or SiO₂, and no other material's, passivant's or step's energy was checked. In 162 cases drawn at random, a wider search from another seed found a top over 0.1 eV lower in r²SCAN for 11, by up to 1.05 eV (65% of its barrier). In 124 cases, VASP's r²SCAN barrier on the same structures differed by 0.01 eV on average (0.9%). A site alone was relaxed once from the clean stack's structure, with no search for lower forms. ", "notes": ["In HSE06 and r²SCAN the H that is given off ends bonded to Si230, and not as a free atom.", "In HSE06 and r²SCAN the program warned that an end may lie above its minimum, which would make the barrier from it too low.", "In HSE06 the path passes a well of at least 0.29 eV, so it is more than one step, and only one of its tops was climbed.", "In HSE06 the path dips at least 0.20 eV under its end on that side of the top, so the barrier from that dip is higher."], "conventions": "The reaction energy is the end's less the start's. Each is this route's own local minimum, with the reactants or the products side by side, and their lowest form can lie well under it. Atoms keep their numbers in the clean stack, but for added ones and the site's own H, which follow those, and z runs across the layers. Each near atom is given in one periodic image, so a bond may cross the cell's edge. An IAO charge is an atom's charge in our DFT code's intrinsic atomic orbitals.", "bonds_in_HSE06": {"broken": ["H293–H294"], "formed": ["N11–H293", "Si230–H294"]}, "barrier_eV": {"HSE06": 0.26, "HISS": 0.36, "LC-ωPBE": 0.38, "r²SCAN": 0.26, "r²SCAN+rVV10": 0.26, "RPBE": 0.24}, "reverse_barrier_eV": {"HSE06": 0.96, "HISS": 0.95, "LC-ωPBE": 0.96, "r²SCAN": 0.86, "r²SCAN+rVV10": 0.86, "RPBE": 0.88}, "reaction_energy_eV": {"HSE06": -0.7, "HISS": -0.59, "LC-ωPBE": -0.58, "r²SCAN": -0.6, "r²SCAN+rVV10": -0.59, "RPBE": -0.64}, "eV over the neutral dangling bond alone and H₂ in the gas": {"start": {"HSE06": 0.18, "HISS": 0.12, "LC-ωPBE": 0.13, "r²SCAN": 0.1, "r²SCAN+rVV10": -0.02, "RPBE": 0.45}, "top": {"HSE06": 0.44, "HISS": 0.48, "LC-ωPBE": 0.51, "r²SCAN": 0.36, "r²SCAN+rVV10": 0.24, "RPBE": 0.7}, "end": {"HSE06": -0.52, "HISS": -0.47, "LC-ωPBE": -0.45, "r²SCAN": -0.5, "r²SCAN+rVV10": -0.62, "RPBE": -0.18}}, "eV over the neutral passivated site alone and a free H atom": {"start": {"HSE06": 0.55, "HISS": 0.53, "LC-ωPBE": 0.59, "r²SCAN": 0.26, "r²SCAN+rVV10": 0.18, "RPBE": 0.49}, "top": {"HSE06": 0.81, "HISS": 0.88, "LC-ωPBE": 0.97, "r²SCAN": 0.52, "r²SCAN+rVV10": 0.44, "RPBE": 0.74}, "end": {"HSE06": -0.14, "HISS": -0.06, "LC-ωPBE": 0.01, "r²SCAN": -0.34, "r²SCAN+rVV10": -0.41, "RPBE": -0.14}}, "reaction_energy_between_the_separated_parts_eV": {"HSE06": -0.37, "HISS": -0.41, "LC-ωPBE": -0.46, "r²SCAN": -0.16, "r²SCAN+rVV10": -0.21, "RPBE": -0.04}, "agreement_of_the_functionals": {"spread_of_the_barrier": "0.14 eV, or 54% of HSE06's barrier", "all_give_the_reaction_energy_one_sign": true}, "paths": {"HSE06": {"distance_along_it_angstrom": [0.0, 1.98, 3.27, 5.32, 6.76, 9.02, 10.58], "uncorrected_energy_eV": [0.0, 0.26, -0.38, -0.9, -0.7, -0.61, -0.7], "lengths_angstrom": {"N11–H293": [2.82, 1.51, 1.02, 1.02, 1.02, 1.02, 1.02], "Si230–H294": [5.59, 4.55, 4.59, 5.62, 4.55, 2.79, 1.62], "H293–H294": [0.75, 0.81, 2.04, 2.36, 1.79, 1.79, 2.72]}}, "r²SCAN": {"distance_along_it_angstrom": [0.0, 0.31, 1.96, 3.03, 4.01, 6.0, 7.59], "uncorrected_energy_eV": [0.0, 0.02, 0.26, -0.32, -0.53, -0.49, -0.6], "lengths_angstrom": {"N11–H293": [2.8, 2.58, 1.49, 1.02, 1.02, 1.02, 1.02], "Si230–H294": [5.6, 5.52, 4.62, 4.82, 4.39, 2.83, 1.62], "H293–H294": [0.75, 0.74, 0.82, 1.94, 1.76, 1.78, 2.73]}}}, "hydrogen's_vibrations_in_r²SCAN": {"moving_atoms_with_all_others_held": ["H293", "H294"], "harmonic_modes_per_cm": {"start": [320, 332, 419, 443, 518, 4332], "top": ["528i", 342, 440, 813, 886, 2682], "end": [691, 906, 916, 968, 1502, 3311], "H₂ in the gas": [4437]}, "zero_point_energy_to_add_eV": {"barrier": {"H": -0.074, "D": -0.053}, "top_over_H₂_in_the_gas": {"H": 0.05, "D": 0.03}, "reverse_barrier": {"H": -0.194, "D": -0.137}, "reaction_energy": {"H": 0.12, "D": 0.085}}}, "rates": {"about": "Estimates as (kT/h) exp(−barrier/kT), with any zero-point term above, and with no entropy or tunnelling. They are for atoms that already lie as at that end, so the supply of a reactant isn't in them. A barrier under 0.15 eV has none, nor has a path with no top between its ends, or an end that is held or that lies over a dip. The isotope ratio is from the harmonic partition functions of the modes above. An error of 0.1 eV is a factor of 18 at 125 °C, and of 6 at 400 °C.", "forward at 125 °C": {"log10_per_second": {"HSE06": 10.6, "HISS": 9.3, "LC-ωPBE": 9.0, "r²SCAN": 10.6, "r²SCAN+rVV10": 10.6, "RPBE": 10.8}, "spread_in_decades": 1.8, "rate_over_that_with_D_for_every_moving_H": 2.7}, "forward at 400 °C": {"log10_per_second": {"HSE06": 11.8, "HISS": 11.0, "LC-ωPBE": 10.9, "r²SCAN": 11.8, "r²SCAN+rVV10": 11.8, "RPBE": 11.9}, "spread_in_decades": 1.0, "rate_over_that_with_D_for_every_moving_H": 2.2}, "reverse at 125 °C": {"log10_per_second": {"r²SCAN": 4.5, "r²SCAN+rVV10": 4.5, "RPBE": 4.2}, "spread_in_decades": 0.3, "rate_over_that_with_D_for_every_moving_H": 4.3}, "reverse at 400 °C": {"log10_per_second": {"r²SCAN": 8.2, "r²SCAN+rVV10": 8.2, "RPBE": 8.0}, "spread_in_decades": 0.2, "rate_over_that_with_D_for_every_moving_H": 2.3}}, "electrons_in_HSE06": {"gap of GaN, eV": 3.21, "start": {"iao_charges": {"H293": -0.01, "H294": 0.02, "N11": -0.58}, "hirshfeld_spins": {"N11": 0.75}, "localised orbitals over the valence edge of GaN": [{"eV": 1.98, "spin": "down", "filling": 0.0, "largest_shares": {"N11": 0.68}}]}, "top": {"iao_charges": {"H293": 0.06, "H294": 0.06, "N11": -0.67}, "hirshfeld_spins": {"N11": 0.56, "H294": 0.18}, "localised orbitals over the valence edge of GaN": [{"eV": 2.18, "spin": "down", "filling": 0.0, "largest_shares": {"N11": 0.46, "H294": 0.2, "H293": 0.09}}]}, "end": {"iao_charges": {"H293": 0.32, "H294": -0.13, "N11": -0.83}, "hirshfeld_spins": {"N173": 0.5, "H294": 0.18, "Si230": 0.08}, "localised orbitals over the valence edge of GaN": [{"eV": 2.86, "spin": "down", "filling": 0.0, "largest_shares": {"N173": 0.43, "H294": 0.23}}]}}, "ends_in_HSE06": {"start": [{"atom": "H293", "bonds_angstrom": {"H294": 0.746}}, {"atom": "H294", "bonds_angstrom": {"H293": 0.746}}, {"atom": "N11", "bonds_angstrom": {"Ga27": 1.911, "Ga24": 1.919, "Ga23": 1.933}, "bond_angles_degrees": [114.4, 114.6, 119.1]}], "end": [{"atom": "H293", "bonds_angstrom": {"N11": 1.02}}, {"atom": "H294", "bonds_angstrom": {"Si230": 1.617}}, {"atom": "N11", "bonds_angstrom": {"H293": 1.02, "Ga27": 1.933, "Ga24": 1.94, "Ga23": 1.96}, "bond_angles_degrees": [107.4, 107.7, 108.3, 109.8, 110.0, 113.5]}]}, "near_atoms_in_HSE06_angstrom": {"start": {"H294": [-1.05, -0.89, 0.11], "H293": [-0.75, -0.26, -0.15], "H168": [1.19, -1.68, -0.16], "N11": [0.62, 0.03, 2.3], "N271": [0.55, 0.13, -2.49], "N256": [-1.19, 2.1, -1.09], "N263": [1.2, 2.35, -0.35], "H164": [-2.42, 0.83, 1.01], "Si222": [0.45, 1.94, -1.95], "Ga24": [-0.74, 1.32, 2.69], "Ga23": [0.11, -1.81, 2.61], "Si227": [-0.07, -1.53, -2.92], "N6": [-2.48, 0.83, 2.03], "Si167": [1.46, -3.09, 0.2], "N5": [-1.59, -2.27, 2.08], "N288": [-1.78, -1.95, -2.49], "H161": [2.6, 2.27, 1.21], "Ga27": [2.39, 0.59, 2.75], "Si212": [2.16, 0.32, -3.03], "Si204": [2.93, 2.29, -0.83], "H174": [3.62, -0.52, 1.1], "N175": [-3.66, -0.45, -1.21], "Ga21": [-2.86, -1.0, 2.56], "N173": [3.87, 0.94, -0.42], "N252": [3.16, -0.95, -2.49], "N13": [3.68, -0.68, 2.11], "Si230": [4.35, -0.43, -1.28], "N248": [3.03, -3.52, -0.57], "N39": [-0.74, 1.34, 4.62], "N38": [0.18, -1.72, 4.59], "N42": [2.38, 0.59, 4.66], "Ga56": [0.59, 0.06, 5.24], "N246": [5.2, -1.78, -0.38]}, "top, those over 0.1 Å from the start": {"H294": [0.0, 0.0, 0.0], "H293": [0.3, 0.02, 0.75]}, "end, those over 0.1 Å from the start": {"H294": [2.97, -0.58, -0.25], "H293": [0.68, 0.08, 1.07], "N11": [0.64, 0.04, 2.09], "Si204": [2.89, 2.41, -0.88], "H174": [3.61, -0.66, 1.14], "N173": [3.98, 1.12, -0.49], "Si230": [4.26, -0.47, -1.23]}}, "run_times": ["r²SCAN relaxation in our DFT code (292 atoms): 60 s on 16 vCPUs (AMD EPYC).", "r²SCAN single point with a search for lower states in our DFT code, 5 runs (291 to 293 atoms): 124 to 505 s each on 16 vCPUs (AMD EPYC, Intel Xeon).", "sketches of the reaction's routes from a model of springs: 3 s on 2 vCPUs (Intel Xeon).", "searches for saddles and their ends with a learned potential, and not DFT (293 atoms): 146 s on one shared H100.", "r²SCAN single point in our DFT code, 3 runs (293 atoms): 84 to 121 s each on 16 vCPUs (AMD EPYC).", "r²SCAN relaxation of a reaction's end in our DFT code, 5 runs (291 to 293 atoms): 164 to 1,022 s each on 16 vCPUs (AMD EPYC, Intel Xeon).", "search of the reaction's routes with the learned potential PET-MAD (293 atoms): 1,032 s on 16 vCPUs (Intel Xeon).", "r²SCAN elastic band in our DFT code (293 atoms): 1,832 s on 32 vCPUs (AMD EPYC).", "HSE06 relaxation in our DFT code (292 atoms): 520 s on 16 vCPUs (AMD EPYC).", "HSE06 single point with a search for lower states in our DFT code, 3 runs (292 to 293 atoms): 599 to 2,559 s each on 32 vCPUs (AMD EPYC, Intel Xeon).", "HSE06 relaxation of a reaction's end in our DFT code, 2 runs (291 to 293 atoms): 432 to 1,069 s each on 32 vCPUs (AMD EPYC, AMD EPYC 9755).", "HSE06 relaxation of a reaction's end in our DFT code (293 atoms): 23 s on one H100.", "HSE06 elastic band in our DFT code (293 atoms): 369 s on one H100.", "HSE06 single point with a search for lower states in our DFT code, 2 runs (291 to 293 atoms): 41 to 43 s each on one H100.", "HISS single point with a search for lower states in our DFT code, 3 runs (292 to 293 atoms): 620 to 1,811 s each on 32 vCPUs (AMD EPYC, AMD EPYC 9755).", "HISS single point with a search for lower states in our DFT code, 2 runs (291 to 293 atoms): 53 to 56 s each on one H100.", "RPBE single point with a search for lower states in our DFT code, 5 runs (291 to 293 atoms): 113 to 445 s each on 16 vCPUs (AMD EPYC, Intel Xeon).", "r²SCAN+rVV10 single point with a search for lower states in our DFT code, 5 runs (291 to 293 atoms): 159 to 358 s each on 16 vCPUs (AMD EPYC, Intel Xeon).", "LC-ωPBE single point with a search for lower states in our DFT code, 3 runs (291 to 293 atoms): 92 to 98 s each on one H100.", "LC-ωPBE single point with a search for lower states in our DFT code (292 atoms): 79 s on one H200.", "LC-ωPBE single point with a search for lower states in our DFT code (293 atoms): 4,681 s on 32 vCPUs (AMD EPYC 9755).", "r²SCAN displacements of hydrogen in our DFT code, 3 runs (293 atoms): 924 to 1,162 s each on 16 vCPUs (AMD EPYC, Intel Xeon)."]}